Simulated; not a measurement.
{"formula": "Sr2CuSn6", "space_group": "Amm2", "property": "relaxed structure and formation energy", "method": {"name": "r²SCAN", "program": "dft", "known_error": "On alloys and other crystals with few anions or none in our tests, it missed measured formation enthalpies by 0.05 eV per atom and volumes by 1.5% on average. Its competing phases and elements may have used any of our builds. Put on one zero, their energies agreed within 0.13 meV per atom in nine of ten, but about one magnetic run in fifty ended in another state."}, "notes": ["A learned potential took the relaxation's first steps, and DFT finished it. No distortion of lower symmetry was looked for, except any that an order of spins or orbitals brings, so the crystal may be unstable against one.", "The values with spin–orbit coupling rest on a further run, with no atom moved. All the others leave it out.", "The hull is built from a list of measured and predicted phases of these elements, in the same method. Most of those were relaxed by a learned potential and then loosely by DFT, which in a few left the potential's cell as it was.", "In our tests the cohesive energies of 22 transition metals missed by 0.4 eV per atom on average, and a compound carries its elements' errors in proportion.", "The states at the Fermi level are averaged over about 0.1 eV.", "A label such as Sr1 counts that element's sites, in the structure's order.", "The formation energy is relative to fcc Sr (ferromagnetic in r²SCAN, unlike the real metal; the moments lower that metal by about 8 meV per Sr atom), fcc Cu and grey Sn.", "Our list of phases has no other structure of this formula, so none was compared.", "r²SCAN puts grey tin, the reference for Sn, about 0.1 eV per atom too far below white tin, the metal (against the real difference in Mehl et al., arXiv:2010.07168). So a metal's formation energy can be about 0.1 eV too high for each Sn atom, as our fit to measured intermetallics also finds, with a wide scatter. That changes its energy above the hull only where elemental Sn is a competing phase."], "structure": {"cell": {"a": 4.578, "b": 4.499, "c": 24.8}, "sites": [["Sr", "2a", 0, 0, 0], ["Sr", "2a", 0, 0, 0.3357], ["Cu", "2b", 0.5, 0, 0.5561], ["Sn", "2a", 0, 0, 0.6115], ["Sn", "2a", 0, 0, 0.7274], ["Sn", "2b", 0.5, 0, 0.1117], ["Sn", "2b", 0.5, 0, 0.2278], ["Sn", "2b", 0.5, 0, 0.4524], ["Sn", "2b", 0.5, 0, 0.882]], "relaxed_in": "r²SCAN", "before_relaxation": {"source": "a calculated one from the Alexandria database", "space_group": "Amm2", "cell": {"a": 4.642, "b": 4.529, "c": 24.761}, "sites": [["Sr", "2a", 0, 0, 0], ["Sr", "2a", 0, 0, 0.3382], ["Cu", "2b", 0.5, 0, 0.5561], ["Sn", "2a", 0, 0, 0.6125], ["Sn", "2a", 0, 0, 0.7302], ["Sn", "2b", 0.5, 0, 0.1135], ["Sn", "2b", 0.5, 0, 0.2313], ["Sn", "2b", 0.5, 0, 0.4516], ["Sn", "2b", 0.5, 0, 0.8792]]}}, "values": {"formation_energy_eV_per_atom": -0.37, "energy_above_hull_meV_per_atom": 38, "cohesive_energy_eV_per_atom": 3.38, "band_gap_eV": 0.0, "states_at_fermi_level_per_eV_per_atom": 0.36, "unenhanced_sommerfeld_coefficient_mJ_per_K2_per_mol_of_atoms": 0.85, "density_g_per_cm3": 6.18, "volume_Å3_per_atom": 28.38, "magnetic_order": "none", "formation_energy_with_spin_orbit_eV_per_atom": -0.371, "band_gap_with_spin_orbit_eV": 0.0, "states_at_fermi_level_with_spin_orbit_per_eV_per_atom": 0.36, "dimensions_of_bonding": 3, "is_polar": true, "nearest_neighbours_Å": {"Cu–Sn": 2.57, "Sn–Sn": 2.85, "Sr–Sn": 3.41}, "neighbours": {"Sr1": "10 Sn at 3.42 to 3.72 Å and 4 Cu at 3.50 Å", "Sr2": "10 Sn at 3.41 to 3.69 Å", "Cu": "5 Sn (1 at 2.57, 2 at 2.64 and 2 at 2.67 Å) and 4 Sr at 3.50 Å", "Sn1 and Sn3": "2 Cu at 2.64 to 2.67 Å, 5 Sn at 2.87 to 3.21 Å and 2 Sr at 3.57 to 3.59 Å", "Sn2 and Sn4": "5 Sn at 2.87 to 3.21 Å and 2 Sr at 3.50 to 3.52 Å", "Sn5": "1 Cu at 2.57 Å, 2 Sn at 2.85 Å and 6 Sr (4 at 3.42 and 2 at 3.69 Å)", "Sn6": "2 Sn at 2.85 Å (104° apart) and 6 Sr (4 at 3.41 and 2 at 3.72 Å)"}, "lowest_mixture_of_other_formulas": [{"formula": "SrCuSn2", "space_group": "Cmcm", "share_of_atoms": 0.444, "formation_energy_eV_per_atom": -0.466, "structure_is_from": "the Materials Project"}, {"formula": "SrSn2", "space_group": "P6_3mc", "share_of_atoms": 0.333, "formation_energy_eV_per_atom": -0.604, "structure_is_by_analogy": true}, {"formula": "Sn", "share_of_atoms": 0.222}], "energy_above_that_mixture_meV_per_atom": 38}, "notes_on_the_results": {"notes": ["The relaxed crystal is itself among the listed phases, one from Alexandria.", "No moments survive from a start with parallel spins."]}, "run_times": {"relaxation_and_ground_state": ["The learned potential PET-MAD, first guess at the structure, which DFT may not use (9 atoms): 13 s on 4 vCPUs (AMD EPYC).", "r²SCAN single point, 4 runs (9 atoms): from 17 s (40 k-points, spin-polarised) to 41 s (432 k-points) on 4 vCPUs (AMD EPYC), summing to 1.8 min.", "r²SCAN relaxation, 2 runs (9 atoms, 5 steps): 16 s (160 k-points) and 22 s (432 k-points) on 16 vCPUs (AMD EPYC).", "r²SCAN single point with band energies (9 atoms, 243 k-points, bands at 152 k-points): 21 s on 16 vCPUs (AMD EPYC).", "r²SCAN single point with density of states (9 atoms, 100 k-points, 800-point k-mesh for the density of states): 19 s on 16 vCPUs (AMD EPYC).", "r²SCAN+SOC single point with density of states (9 atoms, 100 k-points, 800-point k-mesh for the density of states): 54 s on 16 vCPUs (AMD EPYC).", "Together these used 43 vCPU-minutes."]}}